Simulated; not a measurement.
{"formula": "CuPdO2", "space_group": "Pmna", "property": "magnetic ground state among collinear orders", "method": {"name": "r²SCAN+U (U = 3 eV on Cu)", "program": "dft", "known_error": "It can choose the wrong order, or give one to a crystal that really has none, and on three antiferromagnets of divalent Cu in our tests, r²SCAN with a U made the strongest coupling 1.3 to 1.9 times the measured one. Its competing phases and elements may have used one too. Put on one zero, their energies agreed within 0.13 meV per atom in nine of ten, but about one magnetic run in fifty ended in another state."}, "notes": ["The moments are spins alone, and a site's is that within a sphere whose radius is about 0.4 of its atom's shortest bond.", "In our tests on ten oxides and oxychlorides of divalent Cu, the gap in r²SCAN with a U missed measured ones by 0.4 eV on average, and was from 1.0 too narrow to 0.4 too wide.", "Where Cu is beyond divalent, the gap and the moments can be false: r²SCAN with a U gave both to LaCuO₃, whose films are paramagnetic metals (Wang et al., arXiv:2504.07369, 2025)."], "caution": "Some of these results are doubtful; see the notes after them.", "structure": {"cell": {"a": 5.258, "b": 4.183, "c": 4.219}, "sites": [["Cu", "2a", 0, 0, 0], ["Pd", "2c", 0.5, 0.5, 0], ["O", "4g", 0.25, 0.2359, 0.25]], "relaxed_in": "r²SCAN+U (U = 3 eV on Cu)", "starting_structure": "a calculated one from the Materials Project"}, "values": {"magnetic_order": "antiferromagnetic", "kind_of_order_is_decided_in_this_method": true, "net_moment_μB_per_formula_unit": 0.0, "site_moments_μB": {"Cu": [0.64, -0.64]}, "list_of_orders": [{"order": "the ground state's order (spins opposed in all of the Cu–Cu pairs at 3.36 Å, half at 4.21 Å and none at 5.26 Å)", "energy_meV_per_magnetic_atom": -31}, {"order": "spins opposed in all of the Cu–Cu pairs at 3.36 Å, none at 4.21 Å and none at 5.26 Å", "energy_meV_per_magnetic_atom": -26}, {"order": "spins opposed in half of the Cu–Cu pairs at 3.36 Å, half at 4.21 Å and all at 5.26 Å", "energy_meV_per_magnetic_atom": -21}, {"order": "spins opposed in half of the Cu–Cu pairs at 3.36 Å, all at 4.21 Å and all at 5.26 Å", "energy_meV_per_magnetic_atom": -19.6}, {"order": "parallel spins", "energy_meV_per_magnetic_atom": 0}]}, "ground_state": {"method": "r²SCAN+U", "program": "dft", "energy_above_hull_meV_per_atom": 0}, "notes_on_the_results": {"notes": ["By their coarse meshes of k-points, the list's energies can be several meV off.", "Spins are opposed in all of the Cu–Cu pairs at 3.37 Å and in all at 4.18 Å. The spins form alternating (210) layers, 2.2 Å apart.", "This is the lowest state found from 11 collinear starts. The list's distances and energies, per Cu, are from rougher runs with fewer k-points, on the structure relaxed from parallel spins. With the two compared states relaxed and with the full k-points, this state lies 32 meV per Cu below parallel spins. The list leaves out further states, from −17.9 up.", "The electrons with a U may settle in several states, and this is the lowest that a search found in this cell."]}}